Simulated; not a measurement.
{"formula": "Mn3Co2", "space_group": "R-3m", "property": "electric field gradients and quadrupole couplings", "method": {"name": "r²SCAN", "program": "dft", "known_error": "In our tests on 74 crystals, none a known magnet or with a U, 83 quadrupole couplings lay typically 10% from the measured ones, but small ones can be far off, and in four salts with nearly degenerate d orbitals Fe's Mössbauer splittings were mostly 1.6 to 3 times too large."}, "notes": ["The gradients are for atoms at rest. Vzz is the tensor's principal value of largest size. A coupling is the size of eQVzz/h, for the isotope's tabulated quadrupole moment Q (Stone, IAEA, INDC(NDS)-0833, 2021). A site's number counts its element's sites in the structure's order.", "The gradients are those of the magnetic state, whose order, uneven filling of the orbitals or slight distortion can give a site a gradient or an asymmetry that the structure's symmetry forbids. Where it makes a site's atoms differ, the largest is given. An NQR line leaves out the hyperfine field of that order, which would split it.", "The remaining notes are on the crystal's structure and ground state.", "r²SCAN puts the magnetic metals Cr, Fe and Co too low in energy beside many of their compounds, so one that has been made can seem unstable, most of all where that element is among its competing phases.", "r²SCAN can give a metal moments that are too large, or that the real one lacks, and can choose the wrong order.", "r²SCAN's large moments on Mn made several metals' volumes over 5% too large in our tests."], "caution": "Some of these results are doubtful; see the notes after them.", "structure": {"cell": {"a": 4.126, "c": 12.548}, "sites": [["Mn", "3a", 0, 0, 0], ["Mn", "6c", 0, 0, 0.2037], ["Co", "6c", 0, 0, 0.4003]], "relaxed_in": "r²SCAN", "starting_structure": "a calculated one from the Alexandria database"}, "values": {"sites": {"Mn1": {"Vzz_1e21_V_per_m2": 2.75, "asymmetry": 0.0, "isotope": "55Mn", "quadrupole_coupling_size_MHz": 21.9, "highest_NQR_line_MHz": 6.58}, "Mn2": {"Vzz_1e21_V_per_m2": 0.48, "asymmetry": 0.0, "isotope": "55Mn", "quadrupole_coupling_size_MHz": 3.83, "highest_NQR_line_MHz": 1.15}, "Co": {"Vzz_1e21_V_per_m2": 0.58, "asymmetry": 0.0, "Vzz_axis": "along c (along its bonds to Co and Mn)", "isotope": "59Co", "quadrupole_coupling_size_MHz": 5.86, "highest_NQR_line_MHz": 1.26}}}, "ground_state": {"method": "r²SCAN", "program": "dft", "energy_above_hull_meV_per_atom": 85, "magnetic_order": "antiferromagnetic"}, "notes_on_the_results": {"notes": ["By Löwdin's projections, Co's d orbitals hold 7.84 electrons, and dxy + dx²−y² − (dxz + dyz)/2 − dz² is +0.03, with z along the axis of Vzz. These counts move charge from anions to cations, so they compare only between sites with like neighbours, and to about 0.03 electron. A positive imbalance makes Vzz more positive, but uneven p orbitals, which aren't counted, often outweigh it.", "At Mn1 and Mn2, a coarser mesh of k-points may change the gradient by up to a quarter, or by 0.04 × 10²¹ V/m² where it is small.", "The remaining notes are on the crystal's structure and ground state.", "The crystal's relaxation moved far from the starting structure.", "The crystal's relaxation began in space group C2/m with 5 atoms in the primitive cell, and ended within 0.03 Å of the higher symmetry of space group R-3m.", "Against the structure on which the magnetic orders were first compared, the lowest one's relaxation strains the crystal by up to 2.6% and shifts atoms by up to 0.15 Å."]}, "run_times": {"this_property": ["r²SCAN single point with electric field gradients, 2 runs (10 atoms, spin-polarised): 85 s (1,600 k-points) and 1.9 min (3,200 k-points) on 16 vCPUs (AMD EPYC).", "r²SCAN single point (10 atoms, 720 k-points, spin-polarised): 39 s on 16 vCPUs (AMD EPYC).", "Together these used 63 vCPU-minutes."]}}